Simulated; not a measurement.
{"series": "Exchange of X in Rh(C2H4)2X with H2, in the gas", "what_changes": "the ligand X", "about": "These values are gathered from the members' own records, and the series may have further members that aren't given here. A pair of members is compared in the methods that have both. The methods disagree on it if two put it in opposite orders, each by more than any stated margin, and it's otherwise too close to tell if one is within that margin. Signs are counted likewise. A percentage is null where the mean size is within the margin. Agreement between methods doesn't show that they're right.", "quantities": [{"quantity": "the reaction's enthalpy at 298 K, in kJ/mol", "methods_and_checks": ["Single points, in Gaussian bases, on PBE0-D3(BJ) structures, with shared vibrational and spin–orbit terms. CCSD(T) is in a triple-zeta basis, with MP2's correction to quadruple zeta. A member may never have been made. The check that follows covers only the members that are marked as within it. On 30 measured exchange enthalpies (nearly all the mean, per ligand, of replacing all of a centre's halides, methyls or hydrides with HF or water), ωB97M-V is off by a mean of 5 kJ/mol (11%), and passes the marks that were set beforehand."], "members": [{"member": "RhCp(C2H4)2 (X = Cp)", "note": "The reaction energy by ωB97M(2) lies 36 kJ/mol outside the range of ωB97M-V, PBE0-D3(BJ) and r²SCAN-D4. Either side may be wrong, as where one determinant describes a species badly.", "ωB97M-V": 166.3, "PBE0-D3(BJ)": 162.2, "r²SCAN-D4": 166.7, "ωB97M(2)": 202.6, "CCSD(T)": 182.1}, {"member": "Rh(MeCp)(C2H4)2 (X = MeCp, methylcyclopentadienyl)", "note": "The reaction energy by ωB97M(2) lies 38 kJ/mol outside the range of ωB97M-V, PBE0-D3(BJ) and r²SCAN-D4. Either side may be wrong, as where one determinant describes a species badly.", "ωB97M-V": 168.5, "PBE0-D3(BJ)": 163.2, "r²SCAN-D4": 167.7, "ωB97M(2)": 206.1, "CCSD(T)": 186.1}, {"member": "Rh(EtCp)(C2H4)2 (X = EtCp, ethylcyclopentadienyl)", "note": "The reaction energy by ωB97M(2) lies 38 kJ/mol outside the range of ωB97M-V, PBE0-D3(BJ) and r²SCAN-D4. Either side may be wrong, as where one determinant describes a species badly.", "ωB97M-V": 170.0, "PBE0-D3(BJ)": 164.8, "r²SCAN-D4": 168.7, "ωB97M(2)": 207.7, "CCSD(T)": 187.9}, {"member": "Rh(allyl)(C2H4)2 (X = allyl, allyl)", "ωB97M-V": 66.0, "PBE0-D3(BJ)": 63.8, "r²SCAN-D4": 73.2, "ωB97M(2)": 91.6, "CCSD(T)": 77.4}, {"member": "Rh(acac)(C2H4)2 (X = acac, acetylacetonato)", "ωB97M-V": 130.5, "PBE0-D3(BJ)": 116.8, "r²SCAN-D4": 135.7, "ωB97M(2)": 150.0, "CCSD(T)": 140.9}, {"member": "Rh(hfac)(C2H4)2 (X = hfac, hexafluoroacetylacetonato)", "ωB97M-V": 152.1, "PBE0-D3(BJ)": 139.0, "r²SCAN-D4": 158.0, "ωB97M(2)": 169.7, "CCSD(T)": 160.3}, {"member": "Rh(thd)(C2H4)2 (X = thd, 2,2,6,6-tetramethyl-3,5-heptanedionato)", "ωB97M-V": 129.5, "PBE0-D3(BJ)": 116.2, "r²SCAN-D4": 135.2, "ωB97M(2)": 149.8}, {"member": "Rh(Me-amd)(C2H4)2 (X = Me-amd, N,N'-dimethylacetamidinato)", "ωB97M-V": 86.3, "PBE0-D3(BJ)": 81.7, "r²SCAN-D4": 94.9, "ωB97M(2)": 112.0, "CCSD(T)": 105.6}, {"member": "Rh(iPr-amd)(C2H4)2 (X = iPr-amd, N,N'-diisopropylacetamidinato)", "ωB97M-V": 82.0, "PBE0-D3(BJ)": 74.5, "r²SCAN-D4": 84.7, "ωB97M(2)": 107.1, "CCSD(T)": 103.0}], "agreement": {"margin": 4.0, "all methods": {"on_each_member's_sign": {"agree": 9, "disagree": 0}, "on_each_pair's_order": {"agree": 31, "disagree": 0, "too_close_to_tell": 5}}, "PBE0-D3(BJ) against ωB97M-V": {"on_each_member's_sign": {"agree": 9, "disagree": 0}, "on_each_pair's_order": {"agree": 32, "disagree": 0, "too_close_to_tell": 4}, "mean_difference": -7.67, "mean_absolute_difference_as_percent_of_the_mean_size": 6.0, "mean_absolute_difference_in_changes_between_members_as_percent_of_their_mean_size": 10.8}, "r²SCAN-D4 against ωB97M-V": {"on_each_member's_sign": {"agree": 9, "disagree": 0}, "on_each_pair's_order": {"agree": 32, "disagree": 0, "too_close_to_tell": 4}, "mean_difference": 3.73, "mean_absolute_difference_as_percent_of_the_mean_size": 3.3, "mean_absolute_difference_in_changes_between_members_as_percent_of_their_mean_size": 9.0}, "ωB97M(2) against ωB97M-V": {"on_each_member's_sign": {"agree": 9, "disagree": 0}, "on_each_pair's_order": {"agree": 32, "disagree": 0, "too_close_to_tell": 4}, "mean_difference": 27.3, "mean_absolute_difference_as_percent_of_the_mean_size": 21.3, "mean_absolute_difference_in_changes_between_members_as_percent_of_their_mean_size": 19.5}, "CCSD(T) against ωB97M-V": {"on_each_member's_sign": {"agree": 8, "disagree": 0}, "on_each_pair's_order": {"agree": 24, "disagree": 0, "too_close_to_tell": 4}, "mean_difference": 15.2, "mean_absolute_difference_as_percent_of_the_mean_size": 11.9, "mean_absolute_difference_in_changes_between_members_as_percent_of_their_mean_size": 10.9}}}, {"quantity": "the saddle point's enthalpy over the separate reactants at 298 K, in kJ/mol", "methods_and_checks": ["Single points, in Gaussian bases, on PBE0-D3(BJ) structures, with shared vibrational and spin–orbit terms. CCSD(T) is in a triple-zeta basis, with MP2's correction to quadruple zeta. A member may never have been made. The check that follows covers only the members that are marked as within it. A check on 9 measured activation energies (of β-hydride elimination from alkyls of B, Al and Ga, and of the decay of SiH4, Si2H6 and GeH4) missed its marks, as only 5 gave a saddle in PBE0. With ωB97M-V added for such saddles, 9 of the same cases give one, and ωB97M-V is off by a mean of 10 kJ/mol (6.3%), and most on Si2H6, whose saddle lies under its products. Its changes between like molecules are 83% off, and too few are clear for a verdict. Any complex of the two reactants isn't calculated here. Where a Lewis acid meets a base such as NH3 or H2O, the barrier from their complex can be higher by 100 kJ/mol or more."], "members": [{"member": "RhCp(C2H4)2 (X = Cp)", "note": "Oxidative addition followed by reductive elimination, a common path on a centre with d electrons to spare, wasn't searched. The reaction energy by ωB97M(2) lies 36 kJ/mol outside the range of ωB97M-V, PBE0-D3(BJ) and r²SCAN-D4. Either side may be wrong, as where one determinant describes a species badly.", "ωB97M-V": 170.6, "PBE0-D3(BJ)": 152.3, "r²SCAN-D4": 145.4, "ωB97M(2)": 180.9, "CCSD(T)": 174.8}, {"member": "Rh(MeCp)(C2H4)2 (X = MeCp, methylcyclopentadienyl)", "note": "Oxidative addition followed by reductive elimination, a common path on a centre with d electrons to spare, wasn't searched. The reaction energy by ωB97M(2) lies 38 kJ/mol outside the range of ωB97M-V, PBE0-D3(BJ) and r²SCAN-D4. Either side may be wrong, as where one determinant describes a species badly.", "ωB97M-V": 173.5, "PBE0-D3(BJ)": 153.7, "r²SCAN-D4": 146.7, "ωB97M(2)": 184.3, "CCSD(T)": 178.5}, {"member": "Rh(EtCp)(C2H4)2 (X = EtCp, ethylcyclopentadienyl)", "note": "Oxidative addition followed by reductive elimination, a common path on a centre with d electrons to spare, wasn't searched. The reaction energy by ωB97M(2) lies 38 kJ/mol outside the range of ωB97M-V, PBE0-D3(BJ) and r²SCAN-D4. Either side may be wrong, as where one determinant describes a species badly.", "ωB97M-V": 175.9, "PBE0-D3(BJ)": 156.4, "r²SCAN-D4": 149.2, "ωB97M(2)": 186.4, "CCSD(T)": 180.2}, {"member": "Rh(allyl)(C2H4)2 (X = allyl, allyl)", "note": "In enthalpy the saddle lies below the separate products, so parting those takes more than this barrier. Oxidative addition followed by reductive elimination, a common path on a centre with d electrons to spare, wasn't searched.", "ωB97M-V": 49.0, "PBE0-D3(BJ)": 41.6, "r²SCAN-D4": 36.2, "ωB97M(2)": 43.3, "CCSD(T)": 40.4}, {"member": "Rh(acac)(C2H4)2 (X = acac, acetylacetonato)", "note": "In enthalpy the saddle lies below the separate products, so parting those takes more than this barrier. Oxidative addition followed by reductive elimination, a common path on a centre with d electrons to spare, wasn't searched.", "ωB97M-V": 121.2, "PBE0-D3(BJ)": 106.9, "r²SCAN-D4": 113.2, "ωB97M(2)": 126.9, "CCSD(T)": 126.3}, {"member": "Rh(hfac)(C2H4)2 (X = hfac, hexafluoroacetylacetonato)", "note": "In enthalpy the saddle lies below the separate products, so parting those takes more than this barrier. Oxidative addition followed by reductive elimination, a common path on a centre with d electrons to spare, wasn't searched.", "ωB97M-V": 115.0, "PBE0-D3(BJ)": 98.3, "r²SCAN-D4": 102.5, "ωB97M(2)": 120.2, "CCSD(T)": 120.9}, {"member": "Rh(thd)(C2H4)2 (X = thd, 2,2,6,6-tetramethyl-3,5-heptanedionato)", "note": "In enthalpy the saddle lies below the separate products, so parting those takes more than this barrier. Oxidative addition followed by reductive elimination, a common path on a centre with d electrons to spare, wasn't searched.", "ωB97M-V": 123.8, "PBE0-D3(BJ)": 109.3, "r²SCAN-D4": 115.3, "ωB97M(2)": 129.8}, {"member": "Rh(Me-amd)(C2H4)2 (X = Me-amd, N,N'-dimethylacetamidinato)", "note": "In enthalpy the saddle lies below the separate products, so parting those takes more than this barrier. Oxidative addition followed by reductive elimination, a common path on a centre with d electrons to spare, wasn't searched.", "ωB97M-V": 70.8, "PBE0-D3(BJ)": 57.0, "r²SCAN-D4": 59.2, "ωB97M(2)": 73.3, "CCSD(T)": 72.6}, {"member": "Rh(iPr-amd)(C2H4)2 (X = iPr-amd, N,N'-diisopropylacetamidinato)", "note": "In enthalpy the saddle lies below the separate products, so parting those takes more than this barrier. Oxidative addition followed by reductive elimination, a common path on a centre with d electrons to spare, wasn't searched.", "ωB97M-V": 74.0, "PBE0-D3(BJ)": 59.7, "r²SCAN-D4": 59.5, "ωB97M(2)": 74.5, "CCSD(T)": 76.4}], "agreement": {"margin": 4.0, "all methods": {"on_each_member's_sign": {"agree": 9, "disagree": 0}, "on_each_pair's_order": {"agree": 31, "disagree": 0, "too_close_to_tell": 5}}, "PBE0-D3(BJ) against ωB97M-V": {"on_each_member's_sign": {"agree": 9, "disagree": 0}, "on_each_pair's_order": {"agree": 32, "disagree": 0, "too_close_to_tell": 4}, "mean_difference": -15.4, "mean_absolute_difference_as_percent_of_the_mean_size": 12.9, "mean_absolute_difference_in_changes_between_members_as_percent_of_their_mean_size": 7.6}, "r²SCAN-D4 against ωB97M-V": {"on_each_member's_sign": {"agree": 9, "disagree": 0}, "on_each_pair's_order": {"agree": 31, "disagree": 0, "too_close_to_tell": 5}, "mean_difference": -16.3, "mean_absolute_difference_as_percent_of_the_mean_size": 13.7, "mean_absolute_difference_in_changes_between_members_as_percent_of_their_mean_size": 15.6}, "ωB97M(2) against ωB97M-V": {"on_each_member's_sign": {"agree": 9, "disagree": 0}, "on_each_pair's_order": {"agree": 32, "disagree": 0, "too_close_to_tell": 4}, "mean_difference": 5.09, "mean_absolute_difference_as_percent_of_the_mean_size": 5.3, "mean_absolute_difference_in_changes_between_members_as_percent_of_their_mean_size": 11.0}, "CCSD(T) against ωB97M-V": {"on_each_member's_sign": {"agree": 8, "disagree": 0}, "on_each_pair's_order": {"agree": 25, "disagree": 0, "too_close_to_tell": 3}, "mean_difference": 2.51, "mean_absolute_difference_as_percent_of_the_mean_size": 3.9, "mean_absolute_difference_in_changes_between_members_as_percent_of_their_mean_size": 7.4}}}]}